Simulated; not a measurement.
{"formula": "La11Pd4Ge6", "space_group": "C2/m", "property": "relaxed structure and formation energy", "method": {"name": "r²SCAN", "program": "dft", "known_error": "On alloys and other crystals with few anions or none in our tests, it missed measured formation enthalpies by 0.05 eV per atom and volumes by 1.5% on average. Its competing phases and elements may have used any of our builds. Put on one zero, their energies agreed within 0.13 meV per atom in nine of ten, but about one magnetic run in fifty ended in another state."}, "notes": ["A learned potential took the relaxation's first steps, and DFT finished it. No distortion of lower symmetry was looked for, except any that an order of spins or orbitals brings, so the crystal may be unstable against one.", "The hull is built from a list of measured and predicted phases of these elements, in the same method. Most of those were relaxed by a learned potential and then loosely by DFT, which in a few left the potential's cell as it was.", "In our tests the cohesive energies of 22 transition metals missed by 0.4 eV per atom on average, and a compound carries its elements' errors in proportion.", "The states at the Fermi level are averaged over about 0.1 eV.", "A label such as La1 counts that element's sites, in the structure's order.", "The formation energy is relative to double hcp La, fcc Pd (ferromagnetic in r²SCAN, unlike the real metal; the moments lower that metal by about 10 meV per Pd atom) and diamond Ge.", "Our list of phases has no other structure of this formula, so none was compared."], "values": {"formation_energy_eV_per_atom": -0.896, "energy_above_hull_meV_per_atom": 42, "cohesive_energy_eV_per_atom": 4.84, "band_gap_eV": 0.0, "states_at_fermi_level_per_eV_per_atom": 0.54, "unenhanced_sommerfeld_coefficient_mJ_per_K2_per_mol_of_atoms": 1.27, "density_g_per_cm3": 6.81, "volume_Å3_per_atom": 27.75, "magnetic_order": "none", "dimensions_of_bonding": 3, "is_polar": false, "nearest_neighbours_Å": {"Pd–Ge": 2.63, "La–Pd": 2.93, "La–Ge": 3.12}, "neighbours": {"La1": "4 Ge at 3.17 Å and 8 La (4 at 3.73, 2 at 3.89 and 2 at 3.92 Å)", "La2": "1 Pd at 2.99 Å, 5 Ge (2 at 3.19, 2 at 3.25 and 1 at 3.39 Å) and 5 La (2 at 3.89, 1 at 3.92 and 2 at 4.03 Å)", "La3": "3 Pd (2 at 3.10 and 1 at 3.11 Å), 4 Ge (2 at 3.27 and 2 at 3.35 Å) and 4 La (1 at 3.56, 1 at 3.89 and 2 at 3.91 Å)", "La4": "1 Pd at 2.93 Å, 5 Ge (1 at 3.12, 2 at 3.15 and 2 at 3.23 Å) and 2 La at 3.95 Å", "La5": "3 Pd (2 at 2.95 and 1 at 3.21 Å), 4 Ge (2 at 3.27, 1 at 3.58 and 1 at 3.88 Å) and 5 La (1 at 3.56, 2 at 3.73 and 2 at 3.89 Å)", "La6": "4 Pd (2 at 3.10 and 2 at 3.20 Å), 4 Ge at 3.24 to 3.51 Å and 7 La at 3.52 to 4.03 Å", "Pd1": "2 Ge at 2.67 Å, 1 Pd at 2.69 Å and 6 La at 2.93 to 3.20 Å", "Pd2": "1 Ge at 2.63 Å, 2 Pd at 2.78 Å and 6 La at 2.95 to 3.21 Å", "Ge1": "1 Pd at 2.63 Å and 8 La at 3.15 to 3.49 Å", "Ge2": "2 Pd at 2.67 Å (114° apart) and 7 La at 3.12 to 3.37 Å", "Ge3": "9 La at 3.17 to 3.88 Å"}, "lowest_mixture_of_other_formulas": [{"formula": "La4Ge3", "space_group": "I-43d", "share_of_atoms": 0.583, "formation_energy_eV_per_atom": -0.974, "structure_is_by_analogy": true}, {"formula": "LaPd", "space_group": "Cmcm", "share_of_atoms": 0.309, "formation_energy_eV_per_atom": -0.844, "structure_is_from": "the Materials Project"}, {"formula": "LaPdGe", "space_group": "Pnma", "share_of_atoms": 0.107, "formation_energy_eV_per_atom": -1.019, "structure_is_by_analogy": true}], "energy_above_that_mixture_meV_per_atom": 42}, "structure": {"cell": {"a": 18.793, "b": 4.484, "c": 14.428, "beta": 106.5}, "sites": [["La", "2a", 0, 0, 0], ["La", "4i", 0.0939, 0, 0.2799], ["La", "4i", 0.1411, 0, 0.8478], ["La", "4i", 0.2151, 0, 0.5974], ["La", "4i", 0.3381, 0, 0.898], ["La", "4i", 0.4513, 0, 0.3762], ["Pd", "4i", 0.0622, 0, 0.4713], ["Pd", "4i", 0.2481, 0, 0.0565], ["Ge", "4i", 0.2643, 0, 0.2436], ["Ge", "4i", 0.3692, 0, 0.5558], ["Ge", "4i", 0.4849, 0, 0.1489]], "relaxed_in": "r²SCAN", "before_relaxation": {"source": "a guess, made by putting other elements into another crystal's structure, and relaxing or resizing it with learned potentials", "space_group": "C2/m", "cell": {"a": 18.877, "b": 4.464, "c": 14.399, "beta": 106.2}, "sites": [["La", "2a", 0, 0, 0], ["La", "4i", 0.0952, 0, 0.2817], ["La", "4i", 0.1384, 0, 0.8476], ["La", "4i", 0.2168, 0, 0.5989], ["La", "4i", 0.3354, 0, 0.8966], ["La", "4i", 0.4509, 0, 0.3804], ["Pd", "4i", 0.062, 0, 0.4691], ["Pd", "4i", 0.2464, 0, 0.0566], ["Ge", "4i", 0.2679, 0, 0.2447], ["Ge", "4i", 0.3689, 0, 0.5545], ["Ge", "4i", 0.4874, 0, 0.1479]]}}, "notes_on_the_results": {"notes": ["The relaxed crystal is itself among the listed phases, one built by analogy.", "No lower state came from starting with parallel spins."]}, "run_times": {"relaxation_and_ground_state": ["The learned potential PET-MAD, first guess at the structure, which DFT may not use (21 atoms): 13 s on 4 vCPUs (AMD EPYC).", "r²SCAN single point, 5 runs (21 atoms): from 19 s (60 k-points, light settings) to 1.7 min (60 k-points, spin-polarised, light settings) on 16 vCPUs (Intel Xeon), summing to 5.6 min.", "r²SCAN relaxation (21 atoms, 80 k-points, 5 steps): 62 s on 16 vCPUs (Intel Xeon).", "r²SCAN single point with band energies (21 atoms, 90 k-points, bands at 131 k-points): 2.4 min on 16 vCPUs (Intel Xeon).", "Together these used 2.4 vCPU-hours."]}}